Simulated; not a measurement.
{"formula": "LiIn2S3I", "space_group": "Cm", "property": "electric field gradients and quadrupole couplings", "method": {"name": "r²SCAN+rVV10", "program": "dft", "known_error": "In our tests on 74 crystals, 83 quadrupole couplings of various elements lay typically 10% from the measured ones, and within 25% four times in five, though small ones can be far off."}, "notes": ["The gradients are for atoms at rest. Vzz is the tensor's principal value of largest size. A coupling is the size of eQVzz/h, for the isotope's tabulated quadrupole moment Q (Stone, IAEA, INDC(NDS)-0833, 2021). A site's number counts its element's sites in the structure's order.", "Spin–orbit coupling is left out, which can move the gradients at and beside In and I. In our tests it moved some heavy elements' by next to nothing, and Bi's in Bi₂Se₃ by over half.", "The remaining notes are on the crystal's structure and ground state.", "The gap in r²SCAN+rVV10 is typically 20 to 30% too narrow, by our tests."], "caution": "Some of these results are doubtful; see the notes after them.", "structure": {"cell": {"a": 13.418, "b": 3.979, "c": 7.119, "beta": 99.52}, "sites": [["Li", "2a", 0, 0, 0], ["In", "2a", 0.2673, 0, 0.7323], ["In", "2a", 0.5106, 0, 0.4942], ["S", "2a", 0.4524, 0, 0.8083], ["S", "2a", 0.7025, 0, 0.5371], ["S", "2a", 0.9495, 0, 0.3118], ["I", "2a", 0.2068, 0, 0.0783]], "relaxed_in": "r²SCAN+rVV10", "starting_structure": "a calculated one, made by putting other elements into a structure from the Materials Project or the Crystallography Open Database and relaxing it with the learned potential PET-OMat"}, "values": {"sites": {"Li": {"Vzz_1e21_V_per_m2": 0.087, "asymmetry": 0.98, "isotope": "7Li", "quadrupole_coupling_size_MHz": 0.085, "highest_NQR_line_MHz": 0.049}, "In1": {"Vzz_1e21_V_per_m2": -3.82, "asymmetry": 0.17, "isotope": "115In", "quadrupole_coupling_size_MHz": 71.2, "highest_NQR_line_MHz": 11.8}, "In2": {"Vzz_1e21_V_per_m2": 6.63, "asymmetry": 0.98, "isotope": "115In", "quadrupole_coupling_size_MHz": 124, "highest_NQR_line_MHz": 18.9}, "S1": {"Vzz_1e21_V_per_m2": -10.8, "asymmetry": 0.67, "isotope": "33S", "quadrupole_coupling_size_MHz": 18.1, "highest_NQR_line_MHz": 9.7}, "S2": {"Vzz_1e21_V_per_m2": -8.48, "asymmetry": 0.22, "isotope": "33S", "quadrupole_coupling_size_MHz": 14.2, "highest_NQR_line_MHz": 7.17}, "S3": {"Vzz_1e21_V_per_m2": -12.2, "asymmetry": 0.61, "isotope": "33S", "quadrupole_coupling_size_MHz": 20.4, "highest_NQR_line_MHz": 10.8}, "I": {"Vzz_1e21_V_per_m2": 56.2, "asymmetry": 0.38, "Vzz_axis": "towards a neighbouring In", "isotope": "127I", "quadrupole_coupling_size_MHz": 936, "highest_NQR_line_MHz": 273}}}, "ground_state": {"method": "r²SCAN+rVV10", "program": "dft", "energy_above_hull_meV_per_atom": 47, "magnetic_order": "none"}, "notes_on_the_results": {"notes": ["By Löwdin's projections, I's p orbital along the axis of Vzz holds 1.50 electrons, and the two across it 1.89 each on average. These counts move charge from anions to cations, so they compare only between sites with like neighbours, and to about 0.03 electron. In our tests such counts followed large changes of a gradient, but not always those of about 10%.", "Where the asymmetry is near 1, Vzz's sign and axis say little."]}, "run_times": {"this_property": ["r²SCAN+rVV10 single point with electric field gradients (7 atoms, 225 k-points): 33 s on 4 vCPUs (Intel Xeon).", "r²SCAN+rVV10 single point (7 atoms, 225 k-points): 52 s on 4 vCPUs (Intel Xeon).", "Together these used 5.7 vCPU-minutes."]}}